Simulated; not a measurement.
{"formula": "PbCrIO6", "space_group": "P312", "property": "magnetic ground state among collinear orders", "method": {"name": "r²SCAN", "program": "dft", "known_error": "On insulators without a U in our tests, it told rightly whether a magnet has a net moment or is an antiferromagnet in 124 of 135, missed measured ordered moments by 0.4 μB on average, and gave an order to 9 of 22 that really have none. Its competing phases and elements may have used any of our builds. Put on one zero, their energies agreed within 0.13 meV per atom in nine of ten, but about one magnetic run in fifty ended in another state."}, "notes": ["The moments are spins alone, and a site's is that within a sphere whose radius is about 0.4 of its atom's shortest bond.", "The values with spin–orbit coupling rest on a further run, with no atom moved and the spins started along c. All the others leave it out.", "With spin–orbit coupling a gap in r²SCAN is usually too narrow, so it needn't be nearer the real one than the gap without."], "caution": "Some of these results are doubtful; see the notes after them.", "structure": {"cell": {"a": 5.16, "c": 5.42}, "sites": [["Pb", "1a", 0, 0, 0], ["Cr", "1d", "1/3", "2/3", 0.5], ["I", "1f", "2/3", "1/3", 0.5], ["O", "6l", 0.3835, 0.0121, 0.697]], "relaxed_in": "r²SCAN", "starting_structure": "a calculated one from the Alexandria database"}, "values": {"magnetic_order": "antiferromagnetic", "kind_of_order_is_decided_in_this_method": true, "net_moment_μB_per_formula_unit": 0.0, "site_moments_μB": {"Cr": [2.36, -2.36]}, "with_spin_orbit": {"sizes_of_spin_moments_μB": {"Cr": 2.36}}, "without_it_on_the_same_k_points": {"sizes_of_spin_moments_μB": {"Cr": 2.36}}, "list_of_orders": [{"order": "the ground state's order (spins opposed in 2/3 of the Cr–Cr pairs at 5.16 Å and all at 5.42 Å)", "energy_meV_per_magnetic_atom": -13.3}, {"order": "spins opposed in 2/3 of the Cr–Cr pairs at 5.16 Å and half at 5.42 Å", "energy_meV_per_magnetic_atom": -13.1}, {"order": "spins opposed in 2/3 of the Cr–Cr pairs at 5.16 Å and none at 5.42 Å", "energy_meV_per_magnetic_atom": -13.0}, {"order": "spins opposed in none of the Cr–Cr pairs at 5.16 Å and all at 5.42 Å", "energy_meV_per_magnetic_atom": 0.0}, {"order": "parallel spins", "energy_meV_per_magnetic_atom": 0}]}, "ground_state": {"method": "r²SCAN", "program": "dft", "energy_above_hull_meV_per_atom": 62}, "notes_on_the_results": {"notes": ["By their coarse meshes of k-points, the list's energies can be several meV off.", "Spins are opposed in 2/3 of the Cr–Cr pairs at 5.16 Å and in all at 5.42 Å. The spins form alternating (101) layers, 3.4 Å apart.", "This is the lowest state found from six collinear starts. The list's distances and energies, per Cr, are from rougher runs with fewer k-points, on the structure relaxed from parallel spins. With the two compared states relaxed and with the full k-points, this state lies 13.6 meV per Cr below parallel spins. The list leaves out the state without moments, which lies at +2388.", "By our own fit to the orders' energies, the Cr–Cr pairs at 5.16 Å favour opposed spins, yet this order has 1/3 of them parallel. So a non-collinear order, which this search leaves out, is likely to be lower.", "Without a U, the gap in r²SCAN of a compound with moments on an open d shell can be several times too narrow."]}}